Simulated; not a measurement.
{"formula": "LaPt2", "space_group": "Fd-3m", "property": "electron–phonon coupling and superconductivity", "method": {"name": "Harmonic phonons and their coupling to the electrons by linear response in PBEsol, with spin–orbit coupling, and then the isotropic Eliashberg equations, with an assumed μ* of 0.13, the conventional value (arXiv:cond-mat/9604124), which we take at the phonons' root mean square energy", "program": "dft", "known_error": "In our tests on 11 heavy superconductors it gave 0.4 to 3.4 times the measured transition temperatures, and typically 0.8 times."}, "notes": ["The mesh of phonons stands for a supercell 13 Å wide. The electrons' smearing of 0.4 eV, with which the phonons were calculated, can hide a weak charge-density wave. For the sums over the Fermi surface, the phonons and their coupling were interpolated onto a much denser mesh.", "A transition temperature of zero means that none was found down to 0.1 K.", "It's in PBEsol since we don't run r²SCAN's linear response with spin–orbit coupling."], "caution": "Some of these results are doubtful; see the notes after them.", "structure": {"origin_choice": 2, "cell": {"a": 7.823}, "sites": [["La", "8a", 0.125, 0.125, 0.125], ["Pt", "16d", 0.5, 0.5, 0.5]], "relaxed_in": "r²SCAN", "starting_structure": "a measured one from the Crystallography Open Database"}, "values": {"electron_phonon_coupling_lambda": 0.23, "lambda_by_the_element_that_moves": {"La": 0.09, "Pt": 0.14}, "three_lowest_branches_share_of_lambda_percent": 24, "most_strongly_coupled_share_of_the_zone_that_gives_half_of_lambda_percent": 42, "superconducting_temperature_K": 0.0, "superconducting_temperature_at_other_mu_star_K": {"0.10": 0, "0.16": 0}, "superconducting_temperature_anisotropic_K": 0.0, "sommerfeld_coefficient_with_phonon_enhancement_mJ_per_K2_per_mol_of_formula_units": 3.1, "states_of_both_spins_at_fermi_level_per_eV_per_atom": 0.36, "plasma_energy_eV": 2.7, "root_mean_square_fermi_speed_1e6_m_per_s": 0.39, "coupling_weighted_logarithmic_mean_phonon_energy_meV": 11, "coupling_weighted_root_mean_square_phonon_energy_meV": 12, "lambda_times_mean_square_phonon_energy_meV2": 33, "phonon_energy_below_which_half_of_lambda_lies_meV": 10, "highest_phonon_energy_meV": 26}, "measured": ["The measured superconducting critical temperature is 0.46 K (quoted by Kawashima et al., arXiv:1210.4624, 2012).", "Measured: Sommerfeld coefficient 0.39 mJ/(K²·mol of atoms) (low-temperature heat capacity).", "Measured: superconducting temperature 0.46 K."], "ground_state": {"method": "r²SCAN", "program": "dft", "energy_above_hull_meV_per_atom": 10, "magnetic_order": "none"}, "notes_on_the_results": {"notes": ["The values aren't for the structure given, but for the one to which it relaxes again in PBEsol without spin–orbit coupling, where its volume is 2.8% smaller.", "With an eighth of the points on the mesh for the Fermi surface, λ comes out within 1%. The full mesh's density of states is within 3% of the converged one. The phonons' own mesh wasn't refined. At q = (0.5, 0.5, 0.5) in the reciprocal axes of the cell that is given, where a distortion would double the primitive cell, the phonons are merely interpolated, so an instability there could be missed."]}, "run_times": {"this_property": ["PBEsol single point, 2 runs (6 atoms): 6 s (4×4×4 k-mesh) and 7 s (9×9×9 k-mesh) on 4 vCPUs (AMD EPYC).", "PBEsol relaxation (6 atoms, 7×7×7 k-mesh, 5 steps): 10 s on 4 vCPUs (AMD EPYC).", "PBEsol+SOC DFPT electron–phonon coupling with its ground state, Boltzmann resistivity and Eliashberg equations (6 atoms, 128 k-points, 16-point q-mesh, 3,456-point fine k- and q-mesh): 47 min on 60 vCPUs (Intel Xeon).", "Together these used 47 vCPU-hours."]}}